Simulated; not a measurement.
{"material": "amorphous B₀.₇Dy₀.₃O₁.₅ on Si", "family": "amorphous insulators on silicon, germanium and other cubic channels", "design": {"channel": "Si", "host": "B", "guest": "Dy", "share": 0.3, "nitrogen": 0}, "what": "one periodic stack of amorphous B₀.₇Dy₀.₃O₁.₅ and Si(001), with two interfaces", "formula": "Dy15B35O91Si88", "method": "A stack is periodic, with two abrupt interfaces on Si(001), and has no native oxide, interlayer, hydrogen or fixed charge. The insulator has just enough extra anions to take the electrons of the faces' cut bonds. The insulator was melted and quenched between the faces by the learned potential PET-MAD, with every mass set to 25 u, under restraints that keep the channel whole, its back bonds free of anions, the anions apart and the film unpolarised. Then r²SCAN relaxed it for up to about eight steps at one k-point, with the channel's inner planes held, and lined up the two sides by the potentials at their atoms. The insulator's edges are medians over 6 cells of the glass alone, which PET-MAD quenched and r²SCAN relaxed. They are from PBE0 with 1/ε∞ of exact exchange, in one snapshot of PET-MAD's zero-point and 300 K vibrations. The channel's edges are HSE06's at r²SCAN's lattice, with the valence edge raised as spin–orbit coupling raises r²SCAN's. The code is our DFT code, but for the channel's lattice and spin–orbit shift and the glass's ε∞, which are VASP's.", "check_against_measurements": {"summary": "This method failed its check, against internal photoemission from one group on 12 channels and photoemission from seven groups on silicon. Between channels, a change in the insulator's conduction edge over the channel's valence edge was 0.68 eV off (root mean square), where 0.5 was allowed and predicting no change gives 0.70. A change of insulator was 0.69 eV off for electrons, against 0.64, and 0.87 for holes, against 0.92. Without silica, both were about twice as far off as predicting no change. Against internal photoemission, the conduction edges of insulators other than silica lay 0.5 eV too low on silicon, on average, and 0.5 eV too high on germanium. Barriers for holes were 0.7 eV too high on average, and Al₂O₃'s and HfO₂'s on silicon 0.9 to 2.3 eV too high. Nine of the alloy channels weren't compared, SiGe among them. The channel's gap, which the barrier for electrons subtracts, is unchecked, as are the density, the permittivity and the bonds.", "properties": {}}, "known_limit": "Where our DFT code holds a lanthanide's 4f shell in the core, it uses pslibrary's PAW files with an added f projector. That projector was set by agreement with VASP, so a repeat in VASP isn't wholly independent.", "caveats": ["The potential feels no long-range field, and it sets where the ions near the interface end up, and so the interface's dipole. Melting eight pairs again in r²SCAN moved their mean barriers by up to 0.7 eV, and the standard errors leave that out.", "A stack has a gap if r²SCAN gives it over 0.3 eV at its one k-point. The others are averaged in, and the mean is unsound if they are the majority.", "The learned potential treated Dy as Y. DFT has Dy with its 4f shell in the core, so the edges leave out any 4f levels.", "By our own rule, a cell is partly crystallised if its cations' strongest Bragg peak is over half a perfect crystal's. Glassy ones have 0.15 to 0.4 of it, and some lie between.", "The hybrid's gaps of these glasses can miss those of real films by about 2 eV either way. Silica's is 9.9 eV against a measured 8.9 (Afanas'ev and Stesmans, 2000)."], "this_stack": {"electron_barrier_ev": 2.33, "hole_barrier_ev": 4.631, "r2scan_gap_at_one_k_point_ev": 1.264}, "mean_of_all_stacks": {"electron_barrier_ev": 2.708, "hole_barrier_ev": 4.253, "percent_with_a_gap": 100.0}, "partly_crystallised": false, "strongest_bragg_peak_of_the_cations": 0.205, "mean_atom_of_the_channel_faces": {"bonds_to_insulator_anions": 2.0, "bonds_to_insulator_cations": 0.0, "bonds_along_the_face": 0.0, "share_with_under_four_bonds": 0.0}, "largest_force_left_ev_angstrom": 0.106, "quench_ps": 13.8, "structure_from_learned_potential": {"lattice_angstrom": [[10.88, 0.0, 0.0], [0.0, 10.88, 0.0], [0.0, 0.0, 31.388]], "sites_fractional": [["Si", 0.9795, 0.9662, 0.4313], ["Si", 0.2814, 0.2815, 0.4373], ["Si", 0.988, 0.4821, 0.4313], ["Si", 0.2694, 0.76, 0.4302], ["Si", 0.4764, 0.976, 0.4362], ["Si", 0.7796, 0.277, 0.4375], ["Si", 0.4888, 0.489, 0.4236], ["Si", 0.7726, 0.761, 0.4345], ["Si", 0.1294, 0.3693, 0.391], ["Si", 0.3746, 0.1256, 0.3937], ["Si", 0.1244, 0.8679, 0.3882], ["Si", 0.3728, 0.6253, 0.3845], ["Si", 0.636, 0.3708, 0.3891], ["Si", 0.8771, 0.1252, 0.3936], ["Si", 0.626, 0.8736, 0.3935], ["Si", 0.8757, 0.6216, 0.3894], ["Si", 0.0014, 0.2461, 0.3479], ["Si", 0.2499, 0.0022, 0.3479], ["Si", 0.9997, 0.7455, 0.3456], ["Si", 0.2446, 0.4975, 0.3455], ["Si", 0.5021, 0.2462, 0.3479], ["Si", 0.7488, 0.0026, 0.349], ["Si", 0.5039, 0.7536, 0.3463], ["Si", 0.7502, 0.501, 0.3456], ["Si", 0.125, 0.125, 0.3033], ["Si", 0.375, 0.375, 0.3033], ["Si", 0.125, 0.625, 0.3033], ["Si", 0.375, 0.875, 0.3033], ["Si", 0.625, 0.125, 0.3033], ["Si", 0.875, 0.375, 0.3033], ["Si", 0.625, 0.625, 0.3033], ["Si", 0.875, 0.875, 0.3033], ["Si", 0.0, 0.0, 0.26], ["Si", 0.25, 0.25, 0.26], ["Si", 0.0, 0.5, 0.26], ["Si", 0.25, 0.75, 0.26], ["Si", 0.5, 0.0, 0.26], ["Si", 0.75, 0.25, 0.26], ["Si", 0.5, 0.5, 0.26], ["Si", 0.75, 0.75, 0.26], ["Si", 0.125, 0.375, 0.2166], ["Si", 0.375, 0.125, 0.2166], ["Si", 0.125, 0.875, 0.2166], ["Si", 0.375, 0.625, 0.2166], ["Si", 0.625, 0.375, 0.2166], ["Si", 0.875, 0.125, 0.2166], ["Si", 0.625, 0.875, 0.2166], ["Si", 0.875, 0.625, 0.2166], ["Si", 0.0, 0.25, 0.1733], ["Si", 0.25, 0.0, 0.1733], ["Si", 0.0, 0.75, 0.1733], ["Si", 0.25, 0.5, 0.1733], ["Si", 0.5, 0.25, 0.1733], ["Si", 0.75, 0.0, 0.1733], ["Si", 0.5, 0.75, 0.1733], ["Si", 0.75, 0.5, 0.1733], ["Si", 0.125, 0.125, 0.13], ["Si", 0.375, 0.375, 0.13], ["Si", 0.125, 0.625, 0.13], ["Si", 0.375, 0.875, 0.13], ["Si", 0.625, 0.125, 0.13], ["Si", 0.875, 0.375, 0.13], ["Si", 0.625, 0.625, 0.13], ["Si", 0.875, 0.875, 0.13], ["Si", 0.9977, 0.0037, 0.0871], ["Si", 0.2512, 0.2478, 0.0851], ["Si", 0.0057, 0.4996, 0.0843], ["Si", 0.2511, 0.7471, 0.0893], ["Si", 0.5057, 0.9964, 0.0856], ["Si", 0.7408, 0.2539, 0.0856], ["Si", 0.5015, 0.4996, 0.0859], ["Si", 0.7473, 0.7528, 0.0842], ["Si", 0.134, 0.3732, 0.039], ["Si", 0.3736, 0.1137, 0.0436], ["Si", 0.1255, 0.8701, 0.0485], ["Si", 0.3785, 0.6316, 0.0457], ["Si", 0.6116, 0.3718, 0.0385], ["Si", 0.8705, 0.1307, 0.0443], ["Si", 0.6288, 0.8808, 0.0367], ["Si", 0.8764, 0.6282, 0.0418], ["Si", 0.9763, 0.2689, 0.0003], ["Si", 0.2573, 0.9708, 0.0022], ["Si", 0.9862, 0.7786, 0.0018], ["Si", 0.2597, 0.5135, 0.999], ["Si", 0.4878, 0.2272, 0.9941], ["Si", 0.7805, 0.994, 0.994], ["Si", 0.473, 0.7742, 0.9984], ["Si", 0.7711, 0.4787, 0.002], ["O", 0.7256, 0.5334, 0.9555], ["B", 0.1874, 0.3049, 0.7928], ["O", 0.8101, 0.7126, 0.7043], ["Dy", 0.6101, 0.3093, 0.7122], ["O", 0.4708, 0.522, 0.5767], ["O", 0.6456, 0.1041, 0.5836], ["B", 0.9867, 0.9369, 0.6389], ["B", 0.5928, 0.9945, 0.6996], ["O", 0.6962, 0.9354, 0.7239], ["O", 0.5155, 0.711, 0.9546], ["O", 0.564, 0.9613, 0.7828], ["O", 0.4065, 0.4313, 0.8108], ["O", 0.0083, 0.8986, 0.5329], ["O", 0.8849, 0.3825, 0.4494], ["O", 0.027, 0.175, 0.8731], ["O", 0.0387, 0.7619, 0.9507], ["B", 0.6388, 0.6064, 0.4888], ["O", 0.0698, 0.3844, 0.8954], ["B", 0.588, 0.0019, 0.6006], ["B", 0.9863, 0.8245, 0.8317], ["O", 0.2153, 0.9581, 0.5231], ["B", 0.9801, 0.457, 0.8741], ["Dy", 0.385, 0.8772, 0.5241], ["O", 0.4443, 0.7332, 0.5615], ["B", 0.7673, 0.5117, 0.9154], ["O", 0.5123, 0.2397, 0.8211], ["O", 0.8343, 0.5452, 0.753], ["O", 0.8835, 0.5002, 0.9028], ["O", 0.4447, 0.2746, 0.7514], ["O", 0.8234, 0.508, 0.6774], ["O", 0.9843, 0.1042, 0.5501], ["O", 0.7024, 0.5189, 0.8127], ["O", 0.6604, 0.924, 0.6231], ["O", 0.2166, 0.232, 0.9074], ["O", 0.3025, 0.1034, 0.632], ["B", 0.1943, 0.665, 0.7101], ["O", 0.0626, 0.5617, 0.4667], ["B", 0.4015, 0.3839, 0.6392], ["Dy", 0.2792, 0.3468, 0.5441], ["Dy", 0.8958, 0.2204, 0.8186], ["O", 0.0035, 0.1984, 0.9568], ["B", 0.7137, 0.5158, 0.7686], ["O", 0.3749, 0.8615, 0.4482], ["B", 0.4186, 0.3081, 0.7928], ["O", 0.7252, 0.6942, 0.479], ["Dy", 0.9182, 0.8871, 0.7371], ["O", 0.2474, 0.2482, 0.4849], ["O", 0.6258, 0.4938, 0.7413], ["Dy", 0.0116, 0.5596, 0.7905], ["B", 0.2958, 0.4727, 0.8226], ["O", 0.3649, 0.2632, 0.964], ["O", 0.2689, 0.7224, 0.687], ["O", 0.6958, 0.3208, 0.8484], ["O", 0.5072, 0.0151, 0.4859], ["O", 0.0602, 0.5769, 0.8607], ["B", 0.6725, 0.9407, 0.7679], ["O", 0.9657, 0.1844, 0.6199], ["O", 0.9118, 0.9133, 0.8519], ["B", 0.9686, 0.982, 0.5613], ["B", 0.2073, 0.9312, 0.7596], ["O", 0.5504, 0.5796, 0.4591], ["B", 0.3511, 0.0248, 0.8827], ["O", 0.1174, 0.2653, 0.5766], ["O", 0.5011, 0.3706, 0.5259], ["O", 0.7114, 0.2237, 0.4783], ["B", 0.0981, 0.2626, 0.8944], ["O", 0.3832, 0.0976, 0.9171], ["O", 0.7817, 0.0322, 0.9432], ["B", 0.8246, 0.5901, 0.7092], ["B", 0.3791, 0.0981, 0.5981], ["O", 0.9075, 0.9602, 0.6728], ["B", 0.1899, 0.9195, 0.8428], ["B", 0.0524, 0.1583, 0.7467], ["Dy", 0.1337, 0.2575, 0.652], ["O", 0.666, 0.5057, 0.8864], ["O", 0.2286, 0.9615, 0.8038], ["O", 0.9368, 0.4131, 0.8335], ["B", 0.4788, 0.6468, 0.5898], ["O", 0.2347, 0.9731, 0.8789], ["O", 0.1226, 0.6025, 0.7334], ["Dy", 0.5692, 0.1835, 0.5233], ["O", 0.7666, 0.0746, 0.8487], ["B", 0.1287, 0.6754, 0.9481], ["B", 0.1701, 0.5899, 0.4889], ["B", 0.8087, 0.9669, 0.8333], ["Dy", 0.4087, 0.07, 0.7875], ["B", 0.175, 0.5944, 0.8765], ["O", 0.3005, 0.9779, 0.7358], ["O", 0.219, 0.5203, 0.5184], ["O", 0.6342, 0.5514, 0.5275], ["O", 0.874, 0.8669, 0.4471], ["Dy", 0.6173, 0.0736, 0.903], ["O", 0.1463, 0.6083, 0.9836], ["O", 0.6146, 0.1101, 0.6874], ["O", 0.3928, 0.1766, 0.5655], ["O", 0.2278, 0.7027, 0.4766], ["O", 0.0679, 0.0081, 0.4701], ["O", 0.1692, 0.0095, 0.9639], ["Dy", 0.6366, 0.7705, 0.6667], ["O", 0.5206, 0.6695, 0.6295], ["O", 0.3465, 0.4937, 0.9581], ["B", 0.5357, 0.4798, 0.5424], ["O", 0.7924, 0.291, 0.675], ["O", 0.5053, 0.3707, 0.6556], ["Dy", 0.7896, 0.1048, 0.6404], ["O", 0.1056, 0.9131, 0.6416], ["O", 0.2837, 0.5531, 0.8564], ["O", 0.3894, 0.3883, 0.4407], ["O", 0.4584, 0.9865, 0.5953], ["O", 0.9568, 0.09, 0.7629], ["O", 0.2901, 0.2409, 0.8023], ["O", 0.5028, 0.9149, 0.6893], ["O", 0.5877, 0.1655, 0.9633], ["O", 0.1057, 0.8283, 0.8467], ["Dy", 0.2888, 0.9244, 0.6685], ["O", 0.1115, 0.8706, 0.745], ["Dy", 0.0048, 0.025, 0.9272], ["B", 0.6347, 0.2644, 0.8128], ["O", 0.7772, 0.9209, 0.7929], ["O", 0.4421, 0.0075, 0.855], ["B", 0.315, 0.1999, 0.9311], ["O", 0.8993, 0.8971, 0.9891], ["O", 0.1156, 0.1498, 0.7111], ["O", 0.9192, 0.95, 0.6002], ["O", 0.6438, 0.8769, 0.8851], ["O", 0.9494, 0.7501, 0.8006], ["O", 0.0794, 0.2594, 0.7773], ["B", 0.1004, 0.9568, 0.5086], ["B", 0.5629, 0.8023, 0.8724], ["O", 0.2913, 0.384, 0.6257], ["O", 0.1887, 0.431, 0.8024], ["O", 0.4881, 0.7206, 0.861], ["B", 0.8762, 0.3865, 0.6765], ["O", 0.8758, 0.3777, 0.9903], ["O", 0.7033, 0.2462, 0.7782], ["Dy", 0.4567, 0.5781, 0.912], ["B", 0.6909, 0.4489, 0.8474], ["B", 0.0208, 0.1886, 0.5805], ["O", 0.9981, 0.3783, 0.6779], ["O", 0.3651, 0.8745, 0.9854], ["O", 0.2018, 0.6591, 0.9123]]}, "structure_after_r2scan": {"lattice_angstrom": [[10.88, 0.0, 0.0], [0.0, 10.88, 0.0], [0.0, 0.0, 31.388]], "sites_fractional": [["Si", 0.9769, 0.9666, 0.4319], ["Si", 0.2842, 0.2816, 0.4386], ["Si", 0.9864, 0.4824, 0.4319], ["Si", 0.266, 0.7571, 0.4264], ["Si", 0.4759, 0.9755, 0.4355], ["Si", 0.7771, 0.2792, 0.4386], ["Si", 0.4867, 0.4922, 0.4248], ["Si", 0.7722, 0.7612, 0.4343], ["Si", 0.1291, 0.3683, 0.3928], ["Si", 0.3755, 0.1276, 0.3942], ["Si", 0.12, 0.8698, 0.3879], ["Si", 0.3724, 0.6223, 0.383], ["Si", 0.6352, 0.3744, 0.3905], ["Si", 0.8756, 0.1268, 0.3948], ["Si", 0.6265, 0.8736, 0.3936], ["Si", 0.8754, 0.6215, 0.3897], ["Si", 0.0013, 0.2462, 0.3484], ["Si", 0.2503, 0.0025, 0.348], ["Si", 0.9982, 0.7449, 0.3453], ["Si", 0.2425, 0.4943, 0.3453], ["Si", 0.5031, 0.2483, 0.3482], ["Si", 0.7498, 0.003, 0.349], ["Si", 0.5039, 0.7537, 0.3459], ["Si", 0.75, 0.501, 0.3457], ["Si", 0.125, 0.125, 0.3033], ["Si", 0.375, 0.375, 0.3033], ["Si", 0.125, 0.625, 0.3033], ["Si", 0.375, 0.875, 0.3033], ["Si", 0.625, 0.125, 0.3033], ["Si", 0.875, 0.375, 0.3033], ["Si", 0.625, 0.625, 0.3033], ["Si", 0.875, 0.875, 0.3033], ["Si", 0.0, 0.0, 0.26], ["Si", 0.25, 0.25, 0.26], ["Si", 0.0, 0.5, 0.26], ["Si", 0.25, 0.75, 0.26], ["Si", 0.5, 0.0, 0.26], ["Si", 0.75, 0.25, 0.26], ["Si", 0.5, 0.5, 0.26], ["Si", 0.75, 0.75, 0.26], ["Si", 0.125, 0.375, 0.2166], ["Si", 0.375, 0.125, 0.2166], ["Si", 0.125, 0.875, 0.2166], ["Si", 0.375, 0.625, 0.2166], ["Si", 0.625, 0.375, 0.2166], ["Si", 0.875, 0.125, 0.2166], ["Si", 0.625, 0.875, 0.2166], ["Si", 0.875, 0.625, 0.2166], ["Si", 0.0, 0.25, 0.1733], ["Si", 0.25, 0.0, 0.1733], ["Si", 0.0, 0.75, 0.1733], ["Si", 0.25, 0.5, 0.1733], ["Si", 0.5, 0.25, 0.1733], ["Si", 0.75, 0.0, 0.1733], ["Si", 0.5, 0.75, 0.1733], ["Si", 0.75, 0.5, 0.1733], ["Si", 0.125, 0.125, 0.13], ["Si", 0.375, 0.375, 0.13], ["Si", 0.125, 0.625, 0.13], ["Si", 0.375, 0.875, 0.13], ["Si", 0.625, 0.125, 0.13], ["Si", 0.875, 0.375, 0.13], ["Si", 0.625, 0.625, 0.13], ["Si", 0.875, 0.875, 0.13], ["Si", 0.9969, 0.0046, 0.0875], ["Si", 0.2501, 0.2489, 0.0854], ["Si", 0.0045, 0.5007, 0.0843], ["Si", 0.25, 0.7478, 0.0898], ["Si", 0.5036, 0.9979, 0.0866], ["Si", 0.7421, 0.2537, 0.0852], ["Si", 0.5006, 0.5012, 0.0866], ["Si", 0.7469, 0.7532, 0.0843], ["Si", 0.1355, 0.3774, 0.039], ["Si", 0.3701, 0.1123, 0.0448], ["Si", 0.1223, 0.8697, 0.0494], ["Si", 0.3793, 0.6344, 0.0465], ["Si", 0.6076, 0.3718, 0.0394], ["Si", 0.8757, 0.1337, 0.0432], ["Si", 0.6271, 0.8844, 0.0379], ["Si", 0.8734, 0.6271, 0.0411], ["Si", 0.9789, 0.278, 0.9997], ["Si", 0.2523, 0.9715, 0.0036], ["Si", 0.983, 0.7798, 0.0029], ["Si", 0.2625, 0.5179, 0.9998], ["Si", 0.4812, 0.2299, 0.9967], ["Si", 0.7795, 0.9965, 0.996], ["Si", 0.4703, 0.7798, 0.0004], ["Si", 0.7646, 0.4769, 0.0026], ["O", 0.7093, 0.5269, 0.9556], ["B", 0.1884, 0.3122, 0.7983], ["O", 0.8234, 0.717, 0.7055], ["Dy", 0.6135, 0.31, 0.7133], ["O", 0.4646, 0.5303, 0.5775], ["O", 0.6504, 0.1068, 0.5849], ["B", 0.9987, 0.9466, 0.6435], ["B", 0.6033, 0.9941, 0.7021], ["O", 0.7066, 0.94, 0.727], ["O", 0.5193, 0.719, 0.9566], ["O", 0.5711, 0.991, 0.782], ["O", 0.41, 0.4383, 0.8123], ["O", 0.0082, 0.9024, 0.5359], ["O", 0.883, 0.3849, 0.4514], ["O", 0.009, 0.1774, 0.8804], ["O", 0.0409, 0.7674, 0.9523], ["B", 0.6338, 0.6093, 0.4896], ["O", 0.0574, 0.3893, 0.9035], ["B", 0.5942, 0.0086, 0.6049], ["B", 0.9824, 0.8294, 0.8356], ["O", 0.215, 0.9542, 0.5231], ["B", 0.9788, 0.4665, 0.8814], ["Dy", 0.3681, 0.8488, 0.5159], ["O", 0.4208, 0.7437, 0.5688], ["B", 0.7674, 0.5213, 0.9169], ["O", 0.5137, 0.2458, 0.8216], ["O", 0.8432, 0.5471, 0.7533], ["O", 0.887, 0.5249, 0.9091], ["O", 0.4435, 0.2828, 0.7523], ["O", 0.8402, 0.513, 0.6776], ["O", 0.9997, 0.1083, 0.5549], ["O", 0.7043, 0.5208, 0.8105], ["O", 0.6716, 0.9293, 0.6255], ["O", 0.2042, 0.2343, 0.9122], ["O", 0.3054, 0.1123, 0.6385], ["B", 0.1943, 0.6683, 0.7141], ["O", 0.0631, 0.5656, 0.4666], ["B", 0.4072, 0.3876, 0.6426], ["Dy", 0.2841, 0.35, 0.5454], ["Dy", 0.8976, 0.2273, 0.8258], ["O", 0.0146, 0.2169, 0.9534], ["B", 0.7208, 0.5183, 0.7669], ["O", 0.3725, 0.8593, 0.4429], ["B", 0.4202, 0.3151, 0.7944], ["O", 0.7222, 0.6932, 0.4785], ["Dy", 0.9197, 0.8914, 0.7403], ["O", 0.2582, 0.2474, 0.4875], ["O", 0.6358, 0.4987, 0.7381], ["Dy", 0.0122, 0.5634, 0.7963], ["B", 0.3015, 0.4792, 0.8262], ["O", 0.3542, 0.263, 0.9683], ["O", 0.2673, 0.722, 0.6893], ["O", 0.6976, 0.3262, 0.8486], ["O", 0.4984, 0.0052, 0.487], ["O", 0.069, 0.581, 0.8652], ["B", 0.6786, 0.9547, 0.7703], ["O", 0.9782, 0.1878, 0.6247], ["O", 0.9071, 0.9163, 0.8568], ["B", 0.9783, 0.9865, 0.5653], ["B", 0.2077, 0.9298, 0.7591], ["O", 0.539, 0.584, 0.4621], ["B", 0.3452, 0.0388, 0.8821], ["O", 0.1288, 0.2717, 0.5818], ["O", 0.5043, 0.371, 0.5301], ["O", 0.7065, 0.2257, 0.4797], ["B", 0.0734, 0.2624, 0.9107], ["O", 0.379, 0.1083, 0.917], ["O", 0.7793, 0.0396, 0.9454], ["B", 0.8384, 0.5939, 0.7097], ["B", 0.3852, 0.1065, 0.605], ["O", 0.9175, 0.9715, 0.6768], ["B", 0.1853, 0.9326, 0.8424], ["B", 0.0559, 0.1635, 0.7544], ["Dy", 0.1449, 0.2572, 0.6583], ["O", 0.6773, 0.5146, 0.8843], ["O", 0.2242, 0.9717, 0.803], ["O", 0.9292, 0.4246, 0.8407], ["B", 0.4705, 0.6538, 0.5927], ["O", 0.2276, 0.9892, 0.8782], ["O", 0.1257, 0.607, 0.7389], ["Dy", 0.5642, 0.1778, 0.524], ["O", 0.7625, 0.0799, 0.8517], ["B", 0.1327, 0.6827, 0.9496], ["B", 0.1713, 0.5898, 0.4884], ["B", 0.8059, 0.9721, 0.8372], ["Dy", 0.4026, 0.0778, 0.7863], ["B", 0.184, 0.6017, 0.8802], ["O", 0.3044, 0.9671, 0.735], ["O", 0.2186, 0.5219, 0.5188], ["O", 0.6303, 0.5576, 0.5292], ["O", 0.8729, 0.8664, 0.4485], ["Dy", 0.6125, 0.0831, 0.905], ["O", 0.148, 0.6106, 0.9841], ["O", 0.6215, 0.1099, 0.6891], ["O", 0.3969, 0.1807, 0.5713], ["O", 0.2346, 0.7024, 0.4756], ["O", 0.0623, 0.0083, 0.4719], ["O", 0.1631, 0.0153, 0.9658], ["Dy", 0.6502, 0.7713, 0.6662], ["O", 0.5248, 0.6736, 0.631], ["O", 0.3514, 0.4966, 0.9592], ["B", 0.5341, 0.4841, 0.5445], ["O", 0.7972, 0.2965, 0.6768], ["O", 0.515, 0.3706, 0.6553], ["Dy", 0.7977, 0.1102, 0.6417], ["O", 0.1178, 0.9242, 0.6464], ["O", 0.2921, 0.5581, 0.8602], ["O", 0.3887, 0.3918, 0.443], ["O", 0.4656, 0.9986, 0.6077], ["O", 0.9608, 0.0929, 0.7695], ["O", 0.2927, 0.2484, 0.8052], ["O", 0.517, 0.9095, 0.6923], ["O", 0.581, 0.1752, 0.9641], ["O", 0.104, 0.839, 0.8475], ["Dy", 0.3107, 0.9176, 0.6661], ["O", 0.1114, 0.8649, 0.7478], ["Dy", 0.9979, 0.0216, 0.9289], ["B", 0.6358, 0.2696, 0.813], ["O", 0.7766, 0.9252, 0.7969], ["O", 0.4347, 0.0178, 0.854], ["B", 0.3044, 0.2037, 0.9342], ["O", 0.8951, 0.8967, 0.9889], ["O", 0.1255, 0.1568, 0.7202], ["O", 0.9309, 0.9558, 0.6047], ["O", 0.6358, 0.8867, 0.8881], ["O", 0.9441, 0.7522, 0.8055], ["O", 0.078, 0.2665, 0.7849], ["B", 0.0984, 0.957, 0.5096], ["B", 0.5602, 0.8065, 0.876], ["O", 0.2944, 0.3921, 0.633], ["O", 0.1917, 0.438, 0.8073], ["O", 0.4911, 0.7199, 0.8649], ["B", 0.885, 0.3885, 0.6796], ["O", 0.8697, 0.3774, 0.9888], ["O", 0.7041, 0.2525, 0.7784], ["Dy", 0.477, 0.5758, 0.9169], ["B", 0.7006, 0.4545, 0.8462], ["B", 0.0346, 0.1926, 0.5854], ["O", 0.0054, 0.374, 0.6848], ["O", 0.3592, 0.8751, 0.986], ["O", 0.2092, 0.6719, 0.9146]]}, "definitions": "The barrier for holes is the channel's valence edge less the insulator's, and that for electrons is the insulator's conduction edge less the channel's. By our own rule, the glass's valence edge passes over one filled level for every 20 anions, which in oxides usually puts it 0.2 to 0.7 eV under the highest, and with nitrogen can put it further. Its conduction edge passes over up to as many empty levels that are spread over fewer than ten atoms.", "run_times": ["r²SCAN and HSE06 on the channel's crystal in our DFT code (8 atoms): 26 s on 16 vCPUs (Intel Xeon).", "melt, quench and vibrations of the glass with PET-MAD, 6 runs (125 atoms): 1,876 to 4,051 s each on 4 vCPUs (AMD EPYC, Intel Xeon).", "r²SCAN relaxation of the glass in our DFT code, 6 runs (125 atoms): 214 to 1,326 s each on 16 vCPUs (AMD EPYC, Intel Xeon).", "levels of the glass in our DFT code, once with HSE06 and twice with dielectric-dependent PBE0, 6 runs (125 atoms): 291 to 507 s each on 16 vCPUs (AMD EPYC, Intel Xeon).", "melt and quench of the insulator on the channel with PET-MAD, 10 runs (229 atoms): 967 to 2,724 s each on 16 vCPUs (AMD EPYC, Intel Xeon).", "r²SCAN relaxation of the stack in our DFT code, 10 runs (229 atoms): 106 to 432 s each on 16 vCPUs (AMD EPYC, Intel Xeon)."]}